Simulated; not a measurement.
{"formula": "BaSrTi2O6", "space_group": "I4mm", "property": "core-level binding energy in X-ray photoemission", "of": {"line": "Sr 3d5/2"}, "method": {"name": "HSE06 without the valence electrons' spin–orbit coupling, with a core electron taken out of one atom in a supercell of 80 atoms, and the valence electrons relaxed (ΔSCF)", "program": "dft", "known_error": "In our tests without moments, this calculation in HSE06 put 15 measured lines of elements past Ti too low by 0.4 to 2.8 eV, so only differences between one element's crystals should be set against measurements."}, "notes": ["The hole leaves the supercell charged. The DFT code adds 0.38 eV for its periodic images, with the electrons' permittivity of 5.2 to 5.7 that it gives in r²SCAN.", "Counted from the valence band's top, an energy tells as much of that top as of the atom's charge, and a spectrum that is counted from the Fermi level would lie higher.", "The energies are the calculation's own, with no measured line to set their scale. In the supercell, the DFT code's search for a lower state of the electrons was off. Satellites, vibrations and surfaces are left out.", "The remaining notes are on the crystal's structure and ground state.", "The gap in r²SCAN is typically 20 to 30% too narrow, by our tests."], "structure": {"cell": {"a": 5.574, "c": 8.021}, "sites": [["Ba", "2a", 0, 0, 0], ["Sr", "2a", 0, 0, 0.4944], ["Ti", "4b", 0, 0.5, 0.2428], ["O", "4b", 0, 0.5, 0.0125], ["O", "8c", 0.2489, 0.2489, 0.2593]], "relaxed_in": "r²SCAN", "starting_structure": "an ordered model of a disordered alloy, made by putting other elements into a structure from the Materials Project or the Crystallography Open Database and relaxing it with the learned potential PET-OMat"}, "values": {"binding_energy_from_the_valence_band_top_eV": 129.99, "counted_from": "the valence band's top"}, "ground_state": {"method": "r²SCAN", "program": "dft", "energy_above_hull_meV_per_atom": 10, "magnetic_order": "none"}, "notes_on_the_results": {"notes": ["The same calculation in plain r²SCAN gives 132.06 eV. Part of that difference is the core's own, and alike in all of the element's crystals."]}, "run_times": {"this_property": ["HSE06 single point (10 atoms, 72 k-points): 15 s on 16 vCPUs (AMD EPYC).", "r²SCAN DFPT permittivity and Born charges with their ground state (10 atoms, 144 k-points, further k-points of its own for the field's response): 14 s on 16 vCPUs (AMD EPYC).", "pydefect, image-charge correction: 2 s on 4 vCPUs (AMD EPYC).", "HSE06 ΔSCF core-level binding energy from a ground state and a spin-polarised core-hole run (80 atoms, 9 k-points): 15 min on 32 vCPUs (AMD EPYC).", "r²SCAN single point (10 atoms, 72 k-points): 6 s on 4 vCPUs (AMD EPYC).", "r²SCAN ΔSCF core-level binding energy from a ground state and a spin-polarised core-hole run (80 atoms, 9 k-points): 82 s on 16 vCPUs (AMD EPYC).", "Together these used 8.4 vCPU-hours."]}}